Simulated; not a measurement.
{"formula": "LiAcUO5", "space_group": "C2/c", "property": "effective masses", "method": {"name": "r²SCAN without spin–orbit coupling or phonons, as the bare bands' conductivity masses, averaged over each edge's carriers at 300 K", "program": "The DFT code and BoltzTraP2 26.3.1"}, "notes": ["A carrier's mass is the harmonic mean over directions.", "The distance to the next band is the least at one k-point, among the states within 0.1 eV of the edge.", "A density-of-states mass gives the effective density of states at 300 K, and can lie under the conductivity mass where a band isn't parabolic.", "Values are capped at 50 mₑ. A heavier mass is only rough, and the interpolation's noise can make it far too light.", "In reality an actinide's 5f bands are much changed by spin–orbit coupling and by correlation, which are left out, so the figures for any edge that is made of them are only a rough guide.", "Coordinates of k are in the reciprocal axes of the conventional cell.", "The remaining notes are on the crystal's structure and ground state.", "Where empty 5f levels set the gap, that in r²SCAN can be far narrower than a hybrid functional's, and we haven't tested it against measurement.", "With spin–orbit coupling a gap in r²SCAN is usually too narrow, so it needn't be nearer the real one than the gap without."], "caution": "Some of these results are doubtful; see the notes after them.", "structure": {"cell": {"a": 6.773, "b": 9.705, "c": 7.72, "beta": 108.43}, "sites": [["Li", "4e", 0, 0.3116, 0.25], ["Ac", "4e", 0, 0.6512, 0.25], ["U", "4a", 0, 0, 0], ["O", "4e", 0, 0.9054, 0.25], ["O", "8f", 0.1089, 0.1873, 0.1065], ["O", "8f", 0.1909, 0.4467, 0.4362]], "relaxed_in": "r²SCAN", "starting_structure": "a calculated one from the Alexandria database"}, "values": {"electron_mass_mₑ": 33, "electron_masses_by_direction_mₑ": {"along c": 14, "along b": "over 50", "normal to the bc plane": "over 50"}, "electron_density_of_states_mass_mₑ": 22, "effective_density_of_conduction_states_at_300_K_per_cm3": 2.6e+21, "conduction_bottom_at": "zone-boundary point k = (0, 1, 0)", "distance_to_the_next_conduction_band_eV": 0.0, "hole_mass_mₑ": 1.5, "hole_masses_by_direction_mₑ": {"at 3° from the normal to the bc plane": 0.95, "along b": 1.3, "at 3° from c": 5.9}, "hole_density_of_states_mass_mₑ": 1.9, "effective_density_of_valence_states_at_300_K_per_cm3": 6.6e+19, "valence_top_at": "zone-boundary point k = (0, 1, 0)", "distance_to_the_next_valence_band_eV": 0.23}, "ground_state": {"method": "r²SCAN", "program": "dft", "energy_above_hull_meV_per_atom": 27, "magnetic_order": "none"}, "notes_on_the_results": {"notes": ["Electrons, whose edge lies at the zone-boundary point k = (0, 1, 0): 14.2 mₑ along c, 88 along b and 130 normal to the bc plane, with a harmonic mean of 33.4. Their density-of-states mass, with all bands and valleys, is 22.3 mₑ. At the edge's own wavevector, the next band lies 0.09 eV higher. Among the states within 0.1 eV of the edge, that vertical distance falls to zero."], "on_the_method": {"known_error": "We have no test on bands as narrow as its electrons', whose masses depend strongly on the functional, and whose real carriers often hop as small polarons."}}, "run_times": {"this_property": ["r²SCAN single point with band energies, 5 runs (16 atoms, 45 k-points): from 6 s (bands at 72 k-points) to 19 s (bands at 320 k-points) on 16 vCPUs, summing to 73 s.", "r²SCAN single point with band energies, 2 runs (16 atoms, 45 k-points): 22 s (bands at 1 k-point) and 23 s (bands at 12 k-points) on 4 vCPUs (Intel Xeon).", "BoltzTraP2, band interpolation and Boltzmann transport (16 atoms, 4 bands, 541 irreducible k-points): 25 s on 4 vCPUs (Intel Xeon).", "Together these used 24 vCPU-minutes."]}}